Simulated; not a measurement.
{"material": "amorphous SiO₂/largely crystalline HfO₂ with an oxide layer of Po", "family": "dipole layers between amorphous silica and largely crystalline hafnia", "design": {"dopant": "Po", "codopant": null, "share": 50}, "added_cations_1e14_per_cm2": {"Po": 7.26}, "method": "Learned potentials made this structure. NEP89 quenched the two films, and PET-MAD relaxed them, and then, with every mass set to 25 u, melted the middle of the stack at 5000 K, held it at 3200 K for 4.5 ps, cooled it to 1400 K in 9 ps and then to 100 K, and relaxed it. r²SCAN at 500 eV (PAW, Γ point, dipole correction) then relaxed it for up to 12 steps, towards 0.12 eV/Å. Atoms tagged 0 stayed where the potentials put them, and those tagged 2 moved as one body. The undoped stacks' and crystalline oxides' values were calculated beforehand in the DFT code, with the same PAW files. A threshold shift is the vacuum step of a blank, which is the same stack with a layer of HfO₂, less this stack's.", "check_against_measurements": "This method missed its check: for six elements, differences between mean shifts were 0.32 V off, where 0.25 was allowed and predicting no change gives 0.44. That supports a large change's direction, and not its size. The other quantities are unchecked. No measured shift was compared for Po.", "limits": "There is no silicon channel, gate metal or fixed charge, and the layer was put at the interface by hand. The potentials have no explicit long-range electrostatics. PET-MAD's energies favour large dipoles more than r²SCAN's do, so it probably exaggerates differences between layers. The slab's free faces can set its gap. The melt's height is fixed by an assumed volume for each oxide, which the added thickness mostly repeats.", "note": "This is one small glass. Its step scatters from glass to glass by 0.6 to 1.2 V, depending on the layer, so only the mean of many is a prediction. A state's shares are as the DFT code divides it among the atoms, and another division would give other shares.", "zero_of_the_shifts": "The blank only adds HfO₂ to HfO₂, which should shift nothing, yet its vacuum step lies 0.26 ± 0.05 V from that of the stack with no layer, for an unknown cause. So the zero of these shifts is unsure by about that much, and those from the blank were mostly more negative than the measured ones.", "threshold_shift_of_all_cells_V": {"mean": -0.785, "standard_error": 0.059, "cells": 126, "mean_from_the_stack_with_no_layer": -0.517}, "r2SCAN": {"vacuum_step_hafnia_less_silica_eV": -0.011, "slab_gap_eV": 2.633, "highest_filled_state_shares": {"O": 0.95, "Si": 0.0, "Hf": 0.05, "Po": 0.0}, "lowest_empty_state_shares": {"O": 0.47, "Si": 0.01, "Hf": 0.04, "Po": 0.49}, "threshold_shift_V": -1.549, "largest_force_left_eV_per_angstrom": 0.106, "dopants": {"Po": {"effective_coordination_number": 3.92, "oxygen_bond_angstrom": 2.096, "share_of_its_oxygens_on_Si": 0.35, "share_of_its_oxygens_on_Hf": 0.5}}, "Si_O_Si_bridges": 42, "oxygens_on_one_Si": 12, "O_O_bonds": 0}, "structure_from_the_learned_potentials": {"cell_angstrom": [10.5, 10.5, 30.0], "elements": "O O Si O O O O Si Si O O Si O O O Si O O Si Si Si O O Si O O O Si O O Si Si O O O O O Si Si O O O Si Si O O Si O O Si O O O O O O O O O Si O Si Si O O O O Si Si O O Si O Hf O Hf O Hf Hf O O Hf Hf O O O O Hf O O O O O O O Hf O Hf O Hf O Hf O O Hf O O Hf O O O Hf O Hf O O O O O Hf O O O Hf O O O O Hf Hf O Hf Hf Hf O O O Hf O O O O O Hf Po O O Po O Po O Po Po O O O O O O Po Po O O O Po O O O", "tags": "011101000101001110010010000011001100010010101110111010100001101011110111112211121121222211222112111112122111222222221111121112121221121222211222111111111111111111111111", "positions_angstrom": [[2.293, 9.936, 7.323], [8.02, 0.506, 9.902], [5.357, 8.87, 11.22], [2.684, 6.122, 10.605], [10.026, 10.475, 7.528], [9.664, 5.769, 12.165], [7.614, 9.796, 6.219], [3.198, 8.731, 6.729], [0.568, 2.601, 8.796], [0.383, 3.451, 12.748], [9.346, 1.275, 5.431], [4.197, 2.742, 15.529], [1.461, 1.271, 8.804], [9.196, 4.045, 5.563], [5.801, 2.895, 12.389], [6.568, 6.276, 9.885], [4.638, 1.271, 14.92], [6.15, 9.936, 8.375], [1.002, 10.329, 8.222], [5.1, 4.214, 11.858], [3.392, 6.002, 7.605], [3.493, 7.612, 7.881], [5.878, 5.088, 10.73], [0.441, 7.893, 5.928], [5.853, 1.203, 6.413], [0.282, 7.858, 7.57], [1.754, 5.787, 7.671], [6.083, 5.442, 6.87], [8.151, 6.131, 10.098], [5.602, 10.453, 10.76], [0.398, 6.431, 8.38], [9.341, 2.633, 6.352], [3.668, 3.785, 11.118], [8.375, 1.82, 12.126], [2.081, 8.043, 5.656], [0.166, 2.857, 7.254], [4.703, 9.292, 6.247], [2.884, 4.6, 9.938], [6.062, 10.117, 6.758], [10.09, 9.16, 5.347], [4.858, 5.248, 13.093], [6.029, 2.026, 8.874], [2.707, 7.496, 11.535], [9.2, 10.286, 6.123], [0.85, 9.344, 9.49], [1.531, 3.778, 9.491], [0.207, 9.184, 10.951], [9.614, 5.577, 7.785], [10.276, 0.195, 11.386], [4.134, 6.366, 13.997], [9.841, 2.374, 9.86], [6.267, 6.156, 8.313], [1.393, 7.424, 19.529], [4.55, 5.86, 6.404], [5.445, 3.747, 15.536], [10.116, 6.56, 5.416], [7.469, 5.895, 6.097], [5.995, 3.833, 6.874], [8.076, 2.392, 7.332], [6.453, 0.547, 9.502], [3.794, 8.546, 10.951], [9.087, 5.544, 6.208], [9.133, 1.259, 10.825], [3.85, 4.76, 8.574], [9.359, 8.262, 11.113], [1.337, 8.352, 11.759], [6.179, 7.764, 10.372], [9.432, 6.65, 10.877], [6.465, 2.39, 7.356], [7.805, 9.79, 14.215], [0.25, 6.473, 9.94], [10.003, 4.721, 13.35], [6.565, 4.402, 20.988], [8.047, 0.462, 20.43], [4.696, 0.499, 22.643], [8.188, 1.76, 24.222], [3.221, 9.574, 20.903], [0.976, 5.712, 20.554], [2.84, 3.44, 18.845], [6.434, 2.912, 24.651], [5.232, 7.306, 14.798], [8.766, 6.301, 17.194], [9.934, 4.346, 23.12], [8.599, 10.024, 18.694], [4.695, 5.748, 22.638], [9.941, 0.47, 24.596], [1.184, 0.504, 22.639], [4.69, 7.008, 24.22], [0.986, 1.107, 14.598], [8.678, 2.327, 19.846], [9.944, 8.161, 24.649], [8.191, 8.476, 22.836], [4.693, 8.475, 22.831], [6.402, 9.932, 21.03], [6.05, 9.392, 16.414], [4.689, 1.76, 24.222], [3.598, 2.17, 20.132], [4.954, 5.736, 20.538], [1.198, 2.191, 18.408], [6.777, 3.351, 19.188], [7.212, 5.7, 16.119], [1.186, 1.761, 24.221], [9.937, 7.169, 20.938], [1.185, 3.228, 22.83], [1.187, 7.011, 24.216], [4.19, 10.256, 18.547], [0.85, 4.465, 18.925], [9.78, 3.162, 18.384], [6.444, 0.47, 24.594], [4.688, 3.222, 22.828], [2.937, 5.719, 24.582], [9.941, 9.598, 23.123], [8.184, 5.754, 22.639], [2.936, 4.341, 23.117], [8.185, 3.227, 22.832], [1.179, 5.752, 22.636], [8.307, 4.886, 18.853], [2.904, 4.842, 20.781], [6.486, 6.942, 20.644], [10.122, 8.644, 19.483], [7.585, 2.896, 17.426], [2.938, 8.158, 24.648], [3.39, 8.164, 17.046], [4.643, 0.546, 20.482], [9.856, 4.619, 21.056], [6.439, 5.719, 24.595], [9.721, 9.857, 20.976], [6.438, 8.16, 24.653], [7.496, 3.762, 15.618], [6.444, 9.594, 23.125], [8.196, 0.503, 22.641], [2.902, 8.664, 19.163], [8.262, 6.091, 20.558], [6.437, 4.345, 23.122], [8.633, 4.31, 14.029], [9.936, 2.912, 24.649], [2.938, 0.469, 24.59], [8.19, 7.008, 24.224], [2.937, 2.91, 24.647], [2.981, 3.285, 14.49], [8.15, 8.075, 16.12], [1.19, 8.478, 22.826], [9.934, 5.72, 24.592], [2.941, 9.594, 23.122], [8.299, 10.257, 16.508], [8.654, 7.401, 18.828], [1.2, 9.763, 18.59], [1.157, 5.081, 16.145], [10.226, 9.605, 16.337], [1.058, 0.611, 16.934], [5.036, 4.423, 18.88], [4.261, 10.078, 16.455], [7.199, 7.84, 14.21], [0.242, 6.708, 16.816], [5.831, 8.833, 12.752], [4.23, 7.107, 19.227], [9.593, 4.356, 16.63], [3.126, 7.169, 13.054], [0.519, 5.595, 14.267], [1.864, 2.127, 13.21], [4.485, 6.331, 17.144], [6.273, 1.515, 19.683], [7.526, 1.847, 14.834], [9.758, 1.556, 17.023], [6.713, 1.116, 13.202], [3.525, 2.567, 17.011], [2.87, 5.312, 17.752], [3.307, 5.882, 15.317]]}, "structure_after_r2SCAN": {"cell_angstrom": [10.5, 10.5, 30.0], "elements": "O O Si O O O O Si Si O O Si O O O Si O O Si Si Si O O Si O O O Si O O Si Si O O O O O Si Si O O O Si Si O O Si O O Si O O O O O O O O O Si O Si Si O O O O Si Si O O Si O Hf O Hf O Hf Hf O O Hf Hf O O O O Hf O O O O O O O Hf O Hf O Hf O Hf O O Hf O O Hf O O O Hf O Hf O O O O O Hf O O O Hf O O O O Hf Hf O Hf Hf Hf O O O Hf O O O O O Hf Po O O Po O Po O Po Po O O O O O O Po Po O O O Po O O O", "tags": "011101000101001110010010000011001100010010101110111010100001101011110111112211121121222211222112111112122111222222221111121112121221121222211222111111111111111111111111", "positions_angstrom": [[2.293, 9.936, 7.323], [8.026, 0.509, 9.88], [5.36, 8.902, 11.201], [2.68, 6.179, 10.568], [10.026, 10.475, 7.528], [9.633, 5.877, 12.219], [7.614, 9.796, 6.219], [3.198, 8.731, 6.729], [0.568, 2.601, 8.796], [0.452, 3.621, 12.785], [9.346, 1.275, 5.431], [4.173, 2.85, 15.576], [1.461, 1.271, 8.804], [9.196, 4.045, 5.563], [5.781, 3.008, 12.451], [6.561, 6.326, 9.882], [4.578, 1.381, 14.942], [6.15, 9.936, 8.375], [1.002, 10.329, 8.222], [5.087, 4.332, 11.921], [3.392, 6.002, 7.605], [3.493, 7.612, 7.881], [5.847, 5.183, 10.764], [0.441, 7.893, 5.928], [5.853, 1.203, 6.413], [0.282, 7.858, 7.57], [1.754, 5.787, 7.671], [6.083, 5.442, 6.87], [8.139, 6.167, 10.114], [5.598, 10.492, 10.759], [0.398, 6.431, 8.38], [9.341, 2.633, 6.352], [3.651, 3.887, 11.189], [8.334, 1.818, 12.115], [2.081, 8.043, 5.656], [0.166, 2.857, 7.254], [4.703, 9.292, 6.247], [2.881, 4.631, 9.952], [6.062, 10.117, 6.758], [10.09, 9.16, 5.347], [4.913, 5.381, 13.159], [6.029, 2.026, 8.874], [2.706, 7.532, 11.53], [9.2, 10.286, 6.123], [0.855, 9.351, 9.489], [1.544, 3.776, 9.499], [0.205, 9.217, 10.95], [9.614, 5.577, 7.785], [10.274, 0.227, 11.379], [4.138, 6.483, 14.057], [9.84, 2.386, 9.861], [6.267, 6.156, 8.313], [1.364, 7.509, 19.614], [4.55, 5.86, 6.404], [5.43, 3.846, 15.609], [10.116, 6.56, 5.416], [7.469, 5.895, 6.097], [5.995, 3.833, 6.874], [8.076, 2.392, 7.332], [6.456, 0.552, 9.499], [3.786, 8.592, 10.956], [9.087, 5.544, 6.208], [9.116, 1.274, 10.822], [3.85, 4.76, 8.574], [9.358, 8.302, 11.09], [1.334, 8.384, 11.757], [6.162, 7.827, 10.299], [9.425, 6.687, 10.884], [6.465, 2.39, 7.356], [7.654, 9.901, 14.273], [0.233, 6.467, 9.942], [10.004, 4.836, 13.408], [6.496, 4.451, 21.019], [7.995, 0.541, 20.495], [4.644, 0.552, 22.689], [8.136, 1.814, 24.268], [3.189, 9.637, 20.937], [0.925, 5.793, 20.614], [2.812, 3.54, 18.913], [6.382, 2.965, 24.696], [5.222, 7.477, 14.841], [8.713, 6.419, 17.243], [9.883, 4.399, 23.165], [8.565, 10.107, 18.717], [4.644, 5.801, 22.683], [9.89, 0.523, 24.642], [1.133, 0.557, 22.684], [4.638, 7.061, 24.265], [0.958, 1.423, 14.762], [8.607, 2.405, 19.901], [9.892, 8.214, 24.694], [8.14, 8.53, 22.881], [4.641, 8.528, 22.876], [6.352, 10.009, 21.061], [6.029, 9.65, 16.658], [4.637, 1.814, 24.268], [3.632, 2.298, 20.173], [4.916, 5.806, 20.596], [1.174, 2.306, 18.526], [6.713, 3.403, 19.225], [7.198, 5.795, 16.124], [1.134, 1.814, 24.266], [9.883, 7.226, 20.988], [1.133, 3.281, 22.875], [1.136, 7.064, 24.261], [4.049, 10.411, 18.592], [0.802, 4.644, 18.904], [9.748, 3.293, 18.512], [6.393, 0.523, 24.639], [4.636, 3.275, 22.873], [2.886, 5.772, 24.627], [9.889, 9.651, 23.168], [8.132, 5.807, 22.684], [2.885, 4.394, 23.162], [8.134, 3.28, 22.877], [1.128, 5.805, 22.681], [8.236, 4.967, 18.887], [2.855, 4.909, 20.776], [6.437, 7.004, 20.686], [10.071, 8.702, 19.546], [7.528, 2.958, 17.459], [2.887, 8.212, 24.693], [3.381, 8.263, 17.099], [4.607, 0.625, 20.549], [9.815, 4.663, 21.057], [6.387, 5.772, 24.641], [9.664, 9.924, 21.008], [6.387, 8.213, 24.698], [7.487, 3.844, 15.669], [6.392, 9.647, 23.17], [8.145, 0.556, 22.686], [2.852, 8.743, 19.211], [8.208, 6.147, 20.618], [6.385, 4.398, 23.167], [8.64, 4.36, 14.06], [9.884, 2.965, 24.694], [2.887, 0.522, 24.635], [8.138, 7.061, 24.269], [2.886, 2.963, 24.693], [2.986, 3.454, 14.529], [8.091, 8.183, 16.166], [1.139, 8.531, 22.871], [9.883, 5.773, 24.637], [2.89, 9.647, 23.168], [8.273, 10.393, 16.623], [8.584, 7.485, 18.885], [1.13, 9.825, 18.626], [1.101, 5.251, 16.257], [10.19, 9.792, 16.304], [1.006, 0.721, 17.038], [5.022, 4.56, 18.873], [4.211, 10.203, 16.547], [7.182, 7.939, 14.266], [0.192, 6.881, 16.902], [5.856, 8.828, 12.71], [4.188, 7.184, 19.266], [9.566, 4.462, 16.709], [3.112, 7.188, 13.047], [0.457, 5.726, 14.369], [1.864, 2.287, 13.308], [4.461, 6.426, 17.23], [6.229, 1.555, 19.683], [7.507, 1.954, 14.844], [9.726, 1.673, 17.163], [6.676, 1.219, 13.243], [3.495, 2.653, 17.055], [2.847, 5.39, 17.765], [3.305, 6.024, 15.37]]}, "run_times": ["melt and quench of 2 cells with the learned potential PET-MAD, 64 runs (168 atoms): 2,073 to 5,626 s each on 4 vCPUs (AMD EPYC, Intel Xeon).", "r²SCAN relaxation, 128 runs (168 atoms): 518 to 2,267 s each on 16 vCPUs (AMD EPYC, Intel Xeon).", "HSE06 single point, 4 runs (168 atoms): 678 to 897 s each on 16 vCPUs (AMD EPYC)."]}